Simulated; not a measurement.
{"formula": "HfCoSb", "space_group": "F-43m", "property": "relaxed structure and ground state", "method": {"name": "LDA", "program": "dft", "in_general": "The crystal is relaxed with density functional theory in a plane-wave PAW code, using LDA, the local density approximation, with spin. DFT starts from a learned potential's guess (PET-MAD or PET-OMat) where that lies near the starting structure, and from the starting structure too where the guess goes far. A few collinear magnetic orders are tried wherever a moment survives, and the relaxation keeps the starting symmetry unless such an order lowers it. All this is at 0 K, for perfectly ordered crystals, without zero-point energy, spin–orbit coupling, a Hubbard U or long-range dispersion forces.", "caveats": ["Its PAW files were made for PBE, and in tests two programs' LDA formation energies typically differed by 0.01 eV per atom, and by 0.02 in oxides."]}, "values": {"volume_Å3_per_atom": 17.48, "density_g_per_cm3": 11.38, "formation_energy_eV_per_atom": -0.802, "band_gap_eV": 1.15, "least_direct_gap_eV": 1.93, "magnetic_order": "none"}, "structure": {"cell": {"a": 5.941}, "sites": [["Hf", "4a", 0, 0, 0], ["Co", "4c", 0.25, 0.25, 0.25], ["Sb", "4b", 0.5, 0.5, 0.5]], "relaxed_in": "LDA", "starting_structure": "a calculated one from the Open Quantum Materials Database", "before_relaxation": {"space_group": "F-43m", "cell": {"a": 6.026}, "sites": [["Hf", "4a", 0, 0, 0], ["Co", "4c", 0.25, 0.25, 0.25], ["Sb", "4b", 0.5, 0.5, 0.5]]}}, "notes_on_the_results": {"notes": ["Relaxed HfCoSb: space group F-43m, 3 atoms in the primitive cell, 17.48 Å³ per atom, 11.38 g/cm³", "Neighbours: Hf has 4 Co at 2.57 Å and 6 Sb at 2.97 Å. Co has 4 Hf at 2.57 Å and 4 Sb at 2.57 Å. Sb has 4 Co at 2.57 Å and 6 Hf at 2.97 Å.", "Formation energy: −0.802 eV per atom, from hcp Hf (space group P6_3/mmc), ferromagnetic hcp Co (space group P6_3/mmc) and rhombohedral Sb (space group R-3m).", "Magnetism: no moments survive from a start with parallel spins.", "Band gap (LDA): 1.15 eV, indirect, from L to X. The least direct gap is 1.93 eV, at a point near k = (1, 0.12, 0.02). Here k is in the reciprocal axes of the conventional cell."]}, "run_times": {"this_calculation": ["The learned potential PET-OMat, first guess at the structure, which DFT may not use (3 atoms): 12 s on 4 vCPUs (AMD EPYC).", "LDA single point, 2 runs (3 atoms): 4 s (6×6×6 k-mesh, spin-polarised) and 4 s (9×9×9 k-mesh) on 4 vCPUs (AMD EPYC).", "LDA relaxation (3 atoms, 6×6×6 k-mesh, 4 steps): 4 s on 4 vCPUs (AMD EPYC).", "LDA single point with band energies, 4 runs (3 atoms, 6×6×6 k-mesh): from 3 s (bands at 23 k-points) to 4 s (bands at 47 k-points) on 4 vCPUs (AMD EPYC), summing to 13 s.", "Together these used 2.5 vCPU-minutes."]}}